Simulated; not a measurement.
{"formula": "SrTiO3", "space_group": "Pm-3m", "property": "the cohesive energy", "method": {"name": "diffusion Monte Carlo on cohesion, starting from the crystal as relaxed in r²SCAN", "program": "QMCPACK 4.4.0; Quantum ESPRESSO 7.5", "as_run": ["QMCPACK calculated the energy by diffusion Monte Carlo, with the nodes of LDA's orbitals, for the structure that r²SCAN relaxed, and moved no atom."], "by_quantity": ["cohesive energy: diffusion Monte Carlo"], "in_general": "Fixed-node diffusion Monte Carlo on LDA's orbitals with ccECP pseudopotentials, extrapolated from two supercells and two time steps, without vibrations or spin–orbit coupling. In our tests this set-up missed twelve simple crystals' measurements without zero-point energy (Goldzak et al., 2022) by 0.05 eV per atom on average and 0.12 at most. r²SCAN's average was 0.06. This set-up missed some compounds of Ti or later groups' metals by up to 0.8. Quantum ESPRESSO gives the crystal's orbitals and size corrections, and QMCPACK its energy. The free atoms are QMCPACK's on PySCF's orbitals, or PySCF's alone for H, Li, Be, Na and Mg. Our own scripts extrapolate the energies.", "caveats": ["In our tests, compounds of Ti were bound too weakly, by up to 0.8 eV for each such atom, so the cohesive energy of SrTiO₃ may be up to 0.16 eV per atom too low, beyond its error.", "The error is that of the walks' statistics and of the extrapolation from two supercells to an endless crystal, with an allowance for the fixed nodes and the pseudopotentials. That allowance, 0.06 eV per atom, mostly cancels between two forms of one formula. But a run scatters by about 0.02, or about its statistical error where that is larger, and such scatter doesn't cancel."]}, "notes": ["QMCPACK calculated the energy by diffusion Monte Carlo, with the nodes of LDA's orbitals, for the structure that r²SCAN relaxed, and moved no atom.", "The error is that of the walks' statistics and of the extrapolation from two supercells to an endless crystal, with an allowance for the fixed nodes and the pseudopotentials. That allowance, 0.06 eV per atom, mostly cancels between two forms of one formula. But a run scatters by about 0.02, or about its statistical error where that is larger, and such scatter doesn't cancel. The statistical error is a chosen aim, which longer walks would lower."], "caution": "Some of these results are doubtful; see the notes after them.", "structure": {"cell": {"a": 3.907}, "sites": [["Sr", "1a", 0, 0, 0], ["Ti", "1b", 0.5, 0.5, 0.5], ["O", "3c", 0, 0.5, 0.5]], "relaxed_in": "r²SCAN", "starting_structure": "a measured one from the Crystallography Open Database"}, "values": {"cohesive_energy_by_diffusion_Monte_Carlo_in_eV_per_atom": 6.28, "correction_by_diffusion_Monte_Carlo_to_the_cohesive_energy_in_eV_per_atom": null}, "notes_on_the_results": {"notes": ["Cohesive energy by diffusion Monte Carlo: 6.28 ± 0.08 eV per atom, from free atoms with the same pseudopotentials, without zero-point motion.", "r²SCAN itself gives 6.45 eV per atom. The difference, −0.17, doesn't count as a correction, since this set-up may have a larger error for such a compound.", "The walks were in supercells of 10 and 30 atoms at a time step of 0.025 Ha⁻¹, and in the smaller at 0.05 too. Their cohesive energies were first corrected in LDA, by −0.072 and −0.041 eV per atom for their k-points, and by −0.851 and −0.284 for their size, after Kwee, Zhang and Krakauer (2008). The extrapolation to an endless crystal then changes the larger's by +0.040, and that to no time step by −0.053. The walks' statistics alone give an error of 0.033. In our tests, compounds of Ti were bound too weakly, by up to 0.8 eV for each such atom, so the cohesive energy of SrTiO₃ may be up to 0.16 eV per atom too low, beyond its error."], "on_the_method": {"uncertainty_of_the_calculation": {"cohesive energy": "0.08 eV per atom"}}}, "run_times": {"this_calculation": ["Quantum ESPRESSO, LDA ground states without and with the KZK finite-size correction (5 atoms, 6×6×6 k-mesh, 500 Ry cutoff): 85 s on 16 vCPUs (AMD EPYC)."]}}